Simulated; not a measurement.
{"formula": "ZrTiO4", "space_group": "P2_1/c", "property": "spin–orbit splittings at the band edges", "method": {"name": "r²SCAN with spin–orbit coupling", "program": "dft", "known_error": "In our tests on 11 semiconductors with no atom heavier than tellurium, r²SCAN's split-off energies were typically 5% under the measured ones (in Carrier and Wei, arXiv:cond-mat/0403409), while its gaps are usually too narrow, and its spin splittings have had only one test against measurement (Sakano et al., arXiv:1205.3005)."}, "notes": ["The bands, and so the gap, were made self-consistent with spin–orbit coupling, with no atom moved.", "The crystal has an inversion, which with time reversal keeps every level twofold, so no band's spins are split.", "The remaining notes are on the crystal's structure and ground state.", "The gap in r²SCAN is typically 20 to 30% too narrow, by our tests."], "values": {"r²SCAN_gap_without_the_coupling_eV": 2.55, "r²SCAN_gap_with_the_coupling_eV": 2.55, "valence_top_at": "Γ", "conduction_bottom_at": "Γ", "valence_spin_splitting_meV": 0, "valence_spin_splitting_coefficient_α_eV_Å": 0, "conduction_spin_splitting_meV": 0, "conduction_spin_splitting_coefficient_α_eV_Å": 0}, "measured": ["Measured on ZrTiO4 (alloy, Pbcn): band gap 3.65 eV (diffuse reflectance at room temperature)."], "structure": {"cell": {"a": 5.624, "b": 4.755, "c": 5.64, "beta": 112.87}, "sites": [["Zr", "2a", 0, 0, 0], ["Ti", "2d", 0.5, 0, 0.5], ["O", "4e", 0.164, 0.1786, 0.3649], ["O", "4e", 0.362, 0.7043, 0.6686]], "relaxed_in": "r²SCAN", "starting_structure": "a calculated one from the Alexandria database"}, "ground_state": {"method": "r²SCAN", "program": "dft", "energy_above_hull_meV_per_atom": 60, "magnetic_order": "none"}, "notes_on_the_results": {"notes": ["Without the coupling, neither edge is a threefold level that lies clear of the other bands, so no split-off energy is given.", "The remaining notes are on the crystal's structure and ground state.", "Another structure of this formula, one from Alexandria in space group P2/c, lies 55 meV per atom below the crystal."]}, "run_times": {"this_property": ["r²SCAN+SOC single point with band energies (12 atoms, 64 k-points, with a search for the band edges): 2.5 min on 16 vCPUs (AMD EPYC)."]}}